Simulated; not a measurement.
{"formula": "CoAsO4", "space_group": "I4_1md", "property": "Seebeck coefficient against doping and temperature", "of": {"carriers": "electrons"}, "method": {"name": "Boltzmann equation at a constant relaxation time, on HSE06's bands with spin–orbit coupling, as our own script fitted them to its levels and r²SCAN's", "program": "The DFT code and BoltzTraP2 26.3.1", "known_error": "In our only tests with gaps over 1 eV in r²SCAN, on three oxides and TiCoSb, whose gaps reach 2.2 eV, it fell short of all 14 measured coefficients, typically by a third."}, "notes": ["BoltzTraP2 interpolated the bands from 138 k-points that symmetry leaves distinct, and misses further points near the edges by about 1 meV.", "Each mass is that of one parabolic band with as many electrons and the same conductivity or Seebeck coefficient.", "The values without an axis are for grains of all orientations side by side.", "While one sign of carrier conducts, the coefficient depends on how the relaxation time changes with energy, and not on its length. The second set of values has scattering in proportion to the density of states, which in doped crystals missed measurements by more, nearly always falling short, and sometimes had the wrong sign.", "Doping only moves the Fermi level in the static crystal's bands, which is crude at 10²¹ per cm³. Phonon drag and polarons are left out, and whether the crystal can be so doped or so heated isn't calculated.", "The remaining notes are on the crystal's structure and ground state.", "In a compound of low-spin Fe, Co or Ni without moments, the gap in r²SCAN+U can be too wide as well as too narrow."], "caution": "The crystal's structure or ground state is in some doubt; see the notes after the results.", "structure": {"cell": {"a": 6.149, "c": 5.677}, "sites": [["Co", "4a", 0, 0, 0], ["As", "4a", 0, 0, 0.4877], ["O", "8b", 0, 0.1908, 0.7369], ["O", "8b", 0, 0.1927, 0.2533]], "relaxed_in": "r²SCAN+U (U = 2.3 eV on Co)", "starting_structure": "a calculated one from the Alexandria database"}, "values": {"net_doping_per_cm3": [1e+18, 1e+19, 1e+20, 1e+21], "seebeck_coefficient_microvolt_per_K": {"300 K": [-394, -203, -63, -59], "600 K": [-497, -304, -149, -112], "900 K": [-613, -418, -247, -156]}, "seebeck_coefficient_with_scattering_by_density_of_states_microvolt_per_K": {"300 K": [-348, -162, -21, 31], "600 K": [-430, -235, -58, 59], "900 K": [-502, -305, -119, 27]}, "seebeck_coefficient_by_axis_microvolt_per_K": {"a": {"300 K": [-395, -204, -63, -62], "600 K": [-500, -306, -154, -119], "900 K": [-619, -424, -254, -163]}, "c": {"300 K": [-393, -202, -62, -47], "600 K": [-492, -298, -139, -92], "900 K": [-596, -401, -228, -136]}}, "conductivity_over_relaxation_time_1e18_per_ohm_m_s": {"300 K": [0.061, 0.6, 5.4, 26], "600 K": [0.054, 0.53, 4.5, 22], "900 K": [0.036, 0.36, 3.1, 19]}, "conductivity_over_relaxation_time_by_axis_1e18_per_ohm_m_s": {"a": {"300 K": [0.064, 0.64, 5.8, 29], "600 K": [0.057, 0.57, 4.8, 26], "900 K": [0.039, 0.39, 3.4, 21]}, "c": {"300 K": [0.054, 0.53, 4.8, 19], "600 K": [0.047, 0.46, 3.8, 16], "900 K": [0.03, 0.29, 2.5, 13]}}, "fermi_level_above_the_conduction_band_bottom_eV": {"300 K": [-0.05, 0.02, 0.16, 0.36], "600 K": [-0.17, -0.04, 0.12, 0.32], "900 K": [-0.33, -0.15, 0.04, 0.26]}, "conductivity_mass_in_electron_masses": {"300 K": [0.47, 0.47, 0.52, 1.1], "600 K": [0.52, 0.53, 0.63, 1.3], "900 K": [0.78, 0.79, 0.9, 1.5]}, "seebeck_mass_in_electron_masses": {"300 K": [0.46, 0.46, 0.46, 2.0], "600 K": [0.52, 0.52, 0.65, 2.1], "900 K": [0.84, 0.86, 1.0, 2.2]}, "highest_power_factor_over_relaxation_time_1e10_W_per_m_K2_s": {"300 K": 8.9, "600 K": 28, "900 K": 45}, "doping_at_that_power_factor_per_cm3": {"300 K": 1e+21, "600 K": 1e+21, "900 K": 1e+21}, "seebeck_coefficient_at_that_power_factor_microvolt_per_K": {"300 K": -59, "600 K": -112, "900 K": -156}, "with_a_coefficient_of_at_least_100_microvolt_per_K": {"highest_power_factor_over_relaxation_time_1e10_W_per_m_K2_s": {"300 K": 2.8}, "doping_at_that_power_factor_per_cm3": {"300 K": 2e+19}, "seebeck_coefficient_at_that_power_factor_microvolt_per_K": {"300 K": -140}}, "gap_of_these_bands_eV": 3.26}, "ground_state": {"method": "r²SCAN+U", "program": "dft", "energy_above_hull_meV_per_atom": 29, "magnetic_order": "none"}, "notes_on_the_results": {"notes": ["The bands are r²SCAN's, corrected by a fit to HSE06's own levels at 58 k-points. Near the edges the fit misses a point that is left out of it by about 17 meV, on average.", "The bands have a gap of 3.26 eV, against a gap of 1.15 eV in r²SCAN with spin–orbit coupling.", "Within 0.3 eV of their bottom, the conduction bands have minima at Γ (one valley), at a point near k = (0, 0, 0.88) (2 valleys, 0.24 eV higher) and at the zone-boundary point k = (1, 0, 0) (one valley, in one spin–orbit branch, 0.28 eV higher). Here k is in the reciprocal axes of the conventional cell. Near the valence band's top the fit misses one of HSE06's own levels by 153 meV. Valleys with a barrier of under 15 meV between them count as one. Where the coupling parts the spins, a valley that is named for a point may lie beside it.", "The highest power factor is sought among the dopings of 10¹⁷ to 10²¹ per cm³ that give the coefficient the carriers' own sign, and leave the Fermi level within 0.5 eV of the gap. At 300, 600 and 900 K it is still rising at one of those limits. At 300 K its coefficient is under 100 μV/K in size, so the carriers' own conduction of heat would leave a poor thermoelectric.", "The remaining notes are on the crystal's structure and ground state.", "Learned potentials relaxed some other structures of this formula and put them higher, and DFT didn't calculate them, so one may still be lower."]}, "run_times": {"this_property": ["r²SCAN single point, 2 runs (12 atoms): 8 s (5×5×5 k-mesh) and 11 s (7×7×7 k-mesh) on 4 vCPUs (AMD EPYC).", "r²SCAN single point with band energies, 3 runs (12 atoms, 5×5×5 k-mesh): from 12 s (bands at 24 k-points) to 17 s (bands at 61 k-points) on 4 vCPUs (AMD EPYC), summing to 44 s.", "r²SCAN+SOC single point with band energies, 5 runs (12 atoms, 5×5×5 k-mesh): from 6 s (bands at 22 k-points) to 21 s (bands at 94 k-points) on 16 vCPUs, summing to 58 s.", "r²SCAN+SOC single point with band energies (12 atoms, 5×5×5 k-mesh, bands at 9 k-points): 48 s on 4 vCPUs (Intel Xeon).", "Gaussian-process model of a hybrid's correction to the bands, 4 runs: 1 to 3 s each on 4 vCPUs (AMD EPYC), summing to 8 s.", "HSE06+SOC single point with band energies, 3 runs (12 atoms, 32 k-points, light settings): from 1.9 min to 2.6 min (both of those: bands at 15 k-points) on 16 vCPUs (Intel Xeon), summing to 6.6 min.", "BoltzTraP2, band interpolation and Boltzmann transport (12 atoms, 20 bands, 138 irreducible k-points): 13 s on 4 vCPUs (AMD EPYC).", "BoltzTraP2, band interpolation and search for valleys (12 atoms, 20 bands, 138 irreducible k-points): 3 s on 4 vCPUs (AMD EPYC).", "Together these used 2.2 vCPU-hours."]}}